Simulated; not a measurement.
{"material": "amorphous Sb₂₁Si₁₆Te₅₆.₇Se₆.₃", "family": "chalcogenide glasses", "design": {"Ge": 0, "As": 0, "Sb": 21, "Si": 16, "Ga": 0, "chalcogens": {"Te": 90, "Se": 10}}, "nominal_atomic_percent": {"Sb": 21, "Si": 16, "Te": 56.7, "Se": 6.3}, "method": "One small cell of this glass, which a learned potential quenched from the melt. r²SCAN-D3 in the DFT code relaxed the atoms without spin, in a cell whose volume the potential had set, and HSE06 was run on the result. A gap lies between a cell's highest filled and lowest empty levels at Γ. The gap without tail states leaves about four orbitals per hundred atoms out of each band. The formation energy is from the elements' crystals, with no correction. The quench is many orders of magnitude faster than any real melt's, and the glass has no hydrogen or pores, so a deposited film may be denser or lighter. This composition may crystallise or unmix when it is really melted. In tests r²SCAN-D3 lowered the potential's resting cells by 20 to 75 meV/atom, so the potential's structures are approximate. No glass with Sb and without Ge was compared with measurements. In such selenides this potential has given Sb four Se at 2.72 Å, where measured Ge–Ga–Sb–Se glasses have three at 2.58 Å, so this network may be its artefact.", "check_against_measurements": "None of these values has been checked against measurements.", "atoms_in_the_cell": {"Sb": 16, "Se": 5, "Si": 13, "Te": 45}, "shows_crystalline_order": false, "formation_energy_ev_per_atom": -0.018, "r2scan_gap_ev": 0.49, "r2scan_gap_without_tail_states_ev": 1.121, "hse06_gap_ev": 0.724, "hse06_gap_without_tail_states_ev": 1.441, "relaxation": {"converged": true, "steps": 10, "energy_change_ev": -1.602, "largest_force_left_ev_per_angstrom": 0.049}, "structure_from_the_learned_potential": {"cubic_cell_side_angstrom": 14.114, "positions_angstrom": {"Sb": [[8.771, 10.093, 10.697], [2.973, 4.792, 11.283], [6.35, 6.272, 9.322], [0.906, 6.926, 8.343], [12.207, 6.48, 7.598], [0.925, 0.677, 2.39], [5.732, 12.432, 7.895], [12.457, 1.82, 13.868], [4.869, 0.836, 9.2], [6.208, 11.407, 3.72], [12.825, 2.102, 9.075], [4.56, 10.917, 0.008], [13.051, 11.541, 3.729], [4.085, 10.779, 9.604], [2.764, 9.882, 7.136], [9.267, 13.453, 12.9]], "Se": [[8.363, 0.482, 7.19], [8.987, 8.293, 1.487], [3.015, 3.456, 3.07], [7.417, 11.97, 1.367], [8.516, 3.742, 5.963]], "Si": [[1.932, 12.264, 9.853], [7.174, 5.381, 5.182], [11.801, 7.823, 9.822], [8.143, 10.075, 0.309], [7.307, 7.605, 2.853], [3.645, 3.479, 0.859], [3.964, 0.439, 0.076], [12.515, 0.661, 5.812], [14.009, 8.054, 4.226], [8.852, 13.723, 5.104], [7.064, 1.948, 5.982], [10.65, 4.488, 11.431], [1.194, 4.849, 2.834]], "Te": [[11.23, 10.225, 9.256], [1.398, 6.18, 4.996], [8.742, 11.228, 5.085], [13.201, 3.409, 2.8], [1.626, 4.246, 8.792], [3.328, 13.111, 2.07], [6.446, 9.128, 12.782], [9.996, 6.955, 11.381], [11.291, 5.405, 3.719], [8.499, 7.542, 5.118], [5.44, 3.623, 10.739], [12.533, 7.354, 2.252], [2.064, 0.61, 9.26], [6.769, 5.133, 2.688], [12.931, 4.247, 12.431], [11.703, 0.157, 11.714], [4.825, 13.152, 12.295], [6.939, 0.67, 3.798], [7.141, 9.071, 8.49], [0.518, 13.549, 5.082], [0.356, 11.16, 8.22], [2.033, 2.057, 13.543], [10.392, 3.554, 9.127], [13.331, 12.862, 1.235], [3.941, 7.3, 10.319], [10.834, 0.686, 3.932], [8.695, 3.533, 12.747], [4.016, 5.874, 0.137], [10.351, 10.85, 13.384], [1.344, 6.458, 0.89], [14.077, 7.737, 10.919], [2.157, 9.836, 13.078], [4.742, 2.36, 6.787], [0.847, 12.089, 12.162], [13.273, 2.98, 6.387], [8.174, 12.819, 10.366], [5.353, 8.617, 6.026], [11.842, 13.759, 7.994], [3.736, 12.259, 5.9], [12.443, 8.85, 6.055], [9.865, 2.356, 0.821], [5.091, 8.852, 2.666], [5.758, 2.146, 0.626], [1.3, 10.006, 3.443], [5.083, 5.742, 6.657]]}}, "structure_relaxed_by_dft": {"cubic_cell_side_angstrom": 14.114, "positions_angstrom": {"Sb": [[8.723, 9.77, 10.569], [2.59, 4.905, 11.254], [6.246, 5.945, 9.656], [0.554, 6.868, 8.324], [11.867, 6.463, 7.599], [0.9, 0.759, 2.36], [5.806, 12.212, 7.869], [12.318, 1.715, 13.942], [5.097, 0.68, 9.002], [6.165, 11.748, 3.561], [13.103, 2.202, 9.024], [4.658, 11.146, 14.1], [13.171, 11.623, 3.759], [4.215, 10.724, 9.697], [2.789, 9.617, 7.368], [9.364, 13.342, 12.626]], "Se": [[8.509, 0.587, 7.142], [9.081, 8.486, 1.542], [2.802, 3.591, 3.1], [7.665, 12.201, 1.294], [8.531, 3.805, 5.938]], "Si": [[2.059, 12.222, 9.762], [7.143, 5.462, 5.216], [11.731, 7.717, 9.927], [8.274, 10.261, 0.325], [7.395, 7.761, 2.88], [3.461, 3.637, 0.894], [4.032, 0.588, 0.104], [12.618, 0.632, 5.863], [13.845, 8.165, 4.389], [8.87, 13.715, 5.084], [7.177, 1.948, 5.875], [10.693, 4.418, 11.464], [0.951, 4.953, 2.949]], "Te": [[11.289, 10.133, 9.42], [1.25, 6.265, 5.09], [8.496, 11.243, 5.145], [12.985, 3.509, 2.806], [1.607, 4.252, 8.633], [3.346, 13.338, 2.133], [6.493, 9.402, 12.838], [9.977, 6.853, 11.589], [11.03, 5.568, 3.63], [8.637, 7.512, 5.108], [4.989, 3.578, 11.167], [12.473, 7.509, 2.333], [2.295, 0.543, 9.049], [6.538, 5.353, 2.773], [12.893, 4.133, 12.602], [11.853, 0.101, 11.648], [5.076, 13.395, 12.374], [7.246, 0.842, 3.589], [7.102, 8.669, 8.573], [0.67, 13.579, 5.067], [0.455, 11.12, 8.19], [1.999, 2.036, 13.609], [10.756, 3.804, 9.027], [13.412, 12.829, 1.209], [3.867, 7.255, 10.283], [11.015, 0.301, 3.939], [8.755, 3.033, 12.331], [3.716, 5.989, 0.144], [10.478, 10.852, 13.356], [1.023, 6.506, 0.933], [13.995, 7.415, 11.041], [2.333, 9.953, 12.972], [4.779, 2.086, 6.549], [1.042, 12.204, 12.132], [13.369, 2.955, 6.273], [8.288, 12.527, 10.086], [5.096, 8.187, 5.901], [11.869, 13.839, 8.039], [3.887, 11.818, 5.82], [12.311, 9.027, 6.159], [9.702, 2.344, 0.697], [5.31, 9.178, 2.672], [5.645, 2.422, 0.767], [1.287, 9.921, 3.494], [5.114, 5.627, 6.82]]}}, "run_times": ["a learned potential's quench at 0.5 K/ps in LAMMPS, 4 melts to a run, 4 runs (399 to 400 atoms): 4,482 to 6,600 s each on 4 vCPUs (AMD EPYC).", "a learned potential's quench of 6 small cells in LAMMPS (79 atoms): 231 s on 4 vCPUs (AMD EPYC).", "r²SCAN-D3 relaxation, 6 runs (77 to 83 atoms): 163 to 682 s each on 16 vCPUs (AMD EPYC, Intel Xeon).", "r²SCAN-D3 single point, 6 runs (77 to 83 atoms): 8 to 21 s each on 16 vCPUs (AMD EPYC, Intel Xeon).", "HSE06 single point, 6 runs (77 to 83 atoms): 30 to 76 s each on 16 vCPUs (AMD EPYC, Intel Xeon)."]}